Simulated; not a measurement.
{"step": "SiHI2* → SiHI* + I*", "face": "C54-TiSi₂(111)", "about": "Part of a network of reactions for the thermal atomic layer deposition of TiSi2 on itself. The slab was cut from the crystal at rev-vdW-DF2's lattice (a = 4.805, b = 8.267, c = 8.541 Å), and is 6.9 Å thick, with its lowest 42% of atoms held and Si outermost. In rev-vdW-DF2 it had the lowest surface energy of 26 endings of 9 low-index faces that aren't polar, each in its smallest cell, at chemical potentials midway between those of the film's equilibria with its two neighbouring solids. In rev-vdW-DF2's tests of this slab with Cl, CO and an adatom, a finer k-mesh than the energies' moved an energy of adsorption by up to 0.01 eV (1.1%), a wider cell (where the site was the same) by 0.006 eV (0.5%), and more held layers by 0.04 eV (3.5%), where the percentages are of those energies' mean size. The film is taken to be this form of the crystal, though it may grow in another, or be amorphous.", "method": "Plane-wave PAW DFT in our DFT code. rev-vdW-DF2 made the structures and vibrations, from starts that learned potentials proposed, and r²SCAN+rVV10, optB88-vdW and RPBE are single points on those structures. optB88-vdW is close kin to rev-vdW-DF2, so their agreement shows little, and RPBE has no dispersion, so it binds large fragments too weakly. A star marks what is adsorbed. Each fragment is alone in its cell on a clean face, where a film that grows is crowded and rough. Energies are electronic, with no zero-point energy unless they say so. The slab is Ti24Si48, with its lowest 30 atoms held, in a cell of 1.36 nm² by 22.5 Å, with a dipole correction. Its k-mesh is 2×2 shifted for structures and 3×3 for energies, which are extrapolated from a Gaussian smearing of 0.2 eV. Each energy had a search for lower electronic states. rev-vdW-DF2's also tested for a magnet, and the other methods have spin only where it found one. Wavenumbers are with the slab held still, so by the reduced mass the stretch of a bond to one of its atoms is too low, by up to about half where that atom is much the lighter. Reactants and products are each at their lowest found, and apart, from runs that aren't among those timed here. Atoms count as bonded within 1.22 times the sum of their covalent radii plus 0.1 Å, and hollows of different stacking aren't told apart.", "search": "The learned potential PET-MAD began 18 scans and 40 guesses with the bonds half made, and refined the lowest, which it also tried at 24 other places. Another learned potential climbed from 32 copies of the lowest tops. DFT tried 3 of the lowest paths, and a lower one may exist. Moves between sites and conformers are taken to be faster than the step. One calculator jumped between all these structures, which is the likely cause of any warning on its trajectory's energy.", "known_errors": ["Against 15 barriers of small molecules on Ru, Rh, Ir and NiAl, derived from measurements (three are those of functionals that match molecular beams, one of them RPBE), the mean absolute error was 0.41 eV (46% of the mean size) in rev-vdW-DF2, 0.50 (55%) in r²SCAN+rVV10, 0.35 (39%) in optB88-vdW and 0.16 (18%) in RPBE. On average rev-vdW-DF2 put the 7 from the gas 0.56 eV (77%) too low, the 5 splittings on the surface 0.29 eV (31%) too low and the 3 recombinations 0.28 eV (22%) too high. In rev-vdW-DF2, 29 differences between them of over 0.2 eV (0.87 on average) were 58% off, and 86% had the right sign. So rev-vdW-DF2 missed our pass mark (0.2 eV and 25%, with differences under 50% off and 85% right in sign). RPBE met it. Trends between faces are barely tested. No measured case had a halogen, a precursor or a large ligand, or was on Mo or a silicide.", "A random 162 steps were searched again on PET-MAD alone, about three times as hard and from another seed. In rev-vdW-DF2 its top was over 0.1 eV lower (about 14% of a typical barrier) in 24, and that much higher in 11. Only 10 of the lower ones were converged saddles that lead to the products, and those were at most 0.5 eV lower.", "As a test of the program alone, VASP made r²SCAN+rVV10 single points on the same structures for 1099 steps of smaller fragments without spin. Its barriers differed from our DFT code's by a mean 0.004 eV (0.6% of their mean size), and by at most 0.03."], "outcome": "The top is a saddle that was converged on DFT's forces, with a negative curvature along its mode. DFT relaxations from its two sides gave the structures before and after it. Those could stop at 0.05 eV/Å, so either may be a shelf and no true minimum.", "top_above_the_reactants_eV": {"rev-vdW-DF2": 0.08, "r²SCAN+rVV10": 0.06, "optB88-vdW": 0.07, "RPBE": 0.04, "range": "0.04 eV, of values near zero (0.02 eV without RPBE)"}, "reaction_energy_eV": {"rev-vdW-DF2": -0.24, "r²SCAN+rVV10": -0.3, "optB88-vdW": -0.21, "RPBE": -0.28, "range": "0.09 eV, 35% of their mean size (0.09 eV without RPBE)", "signs": "agree"}, "rates": {"about": "By transition-state theory, at kT/h over the highest in free energy of the top and the two sides, with no tunnelling, diffusion or count of equivalent paths. Where two fragments meet, a constant is per site, and is to be multiplied by both coverages. The adsorbate's atoms vibrate harmonically on a rigid slab, with imaginary modes and those under 50 cm⁻¹ raised to that, which understates the entropy of what is loosely bound.", "°C": [200, 300, 400], "forward": {"rev-vdW-DF2_zero_point_change_to_the_top_eV": -0.01, "rev-vdW-DF2_prefactor_over_the_top_at_300_°C_per_s": "1.9e+12", "log10_rate_constant_per_s": {"rev-vdW-DF2": [11.6, 11.7, 11.8], "r²SCAN+rVV10": [11.7, 11.8, 11.9], "optB88-vdW": [11.7, 11.8, 11.9], "RPBE": [12.0, 12.0, 12.1], "range": [0.4, 0.3, 0.3], "range_without_RPBE": [0.1, 0.1, 0.1]}}, "backward": {"rev-vdW-DF2_zero_point_change_to_the_top_eV": 0.0, "rev-vdW-DF2_prefactor_over_the_top_at_300_°C_per_s": "1.6e+12", "log10_rate_constant_per_s": {"rev-vdW-DF2": [8.8, 9.4, 9.8], "r²SCAN+rVV10": [8.4, 9.1, 9.5], "optB88-vdW": [9.2, 9.8, 10.1], "RPBE": [8.8, 9.4, 9.9], "range": [0.8, 0.7, 0.6], "range_without_RPBE": [0.8, 0.7, 0.6]}}}, "in_rev-vdW-DF2": {"apart": {"SiHI2*": "I to 1 Si; Si to 1 Si and 1 Ti", "I*": "I to 1 Si and 1 Ti", "SiHI*": "Si to 2 Si and 1 Ti"}, "along_the_path": {"before": {"eV_against_the_top_on_the_structures_mesh": -0.07, "parting_I1–Si2_Å": 2.65, "bonded": "I to 1 Si; Si to 1 Si and 1 Ti"}, "top": {"eV_against_the_top_on_the_structures_mesh": 0.0, "parting_I1–Si2_Å": 3.3, "bonded": "I to 1 Si; Si to 1 Si and 1 Ti"}, "after": {"eV_against_the_top_on_the_structures_mesh": -0.12, "parting_I1–Si2_Å": 4.46, "bonded": "I to 1 Si and 1 Ti; Si to 1 Si and 1 Ti"}}, "at_the_top": {"bonds_to_the_slab_Å": {"I1–Si(s)": [2.61], "Si2–Ti(s)": [2.49], "Si2–Si(s)": [2.55]}, "own_bonds_Å": {"Si2–H3": 1.5, "Si2–I4": 2.5}, "bader_charge_e": -0.52, "bader_charges_e": {"I1": -0.41, "Si2": 0.98, "H3": -0.62, "I4": -0.47}, "work_function_eV": {"clean": 4.68, "with_it": 4.97}, "d_band_centre_of_the_bonded_atoms_when_clean_eV": 1.13, "largest_move_of_a_slab_atom_Å": 0.22, "wavenumbers_cm-1": "19i 22 27 32 67 106 142 220 353 540 687 2095", "structure_Å": "I1 0.00 0.00 2.64; Si2 -2.03 -2.32 1.46; H3 -2.90 -1.57 2.43; I4 -1.18 -4.18 2.89; Si(s) -0.65 0.03 0.11; Ti(s) -1.94 -1.97 -1.00; Si(s) -3.58 -3.75 0.02"}}, "run_times": ["a search for a fragment's poses with the learned potential PET-MAD (76 atoms): 367 s on 16 vCPUs (AMD EPYC).", "a search for a step's saddles with the learned potential PET-MAD (76 atoms): 746 s on 16 vCPUs (AMD EPYC).", "rev-vdW-DF2 search for a saddle and its ends in our DFT code, with the learned potential PET-MAD choosing the steps, 2 runs (76 atoms): 249 to 457 s each on 16 vCPUs (AMD EPYC).", "rev-vdW-DF2 relaxation of a slab in our DFT code (72 atoms): 25 s on 16 vCPUs (AMD EPYC).", "rev-vdW-DF2 single point on a slab in our DFT code, with a search for lower electronic states, 3 runs (72 to 76 atoms): 15 to 263 s each on 16 vCPUs (AMD EPYC).", "r²SCAN+rVV10 single point on a slab in our DFT code, with a search for lower electronic states, 2 runs (72 to 76 atoms): 68 to 143 s each on 16 vCPUs (AMD EPYC).", "optB88-vdW single point on a slab in our DFT code, with a search for lower electronic states, 2 runs (72 to 76 atoms): 23 to 54 s each on 16 vCPUs (AMD EPYC).", "RPBE single point on a slab in our DFT code, with a search for lower electronic states, 2 runs (72 to 76 atoms): 31 to 36 s each on 16 vCPUs (AMD EPYC).", "searches for saddles and their ends with a learned potential, and not DFT (76 atoms): 7 s on one shared H100.", "rev-vdW-DF2 force constants of an adsorbate by finite differences in our DFT code (76 atoms): 365 s on 16 vCPUs (AMD EPYC)."]}